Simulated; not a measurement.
{"formula": "KTlSr2Cl6", "space_group": "R3", "property": "spin–orbit splittings at the band edges", "method": {"name": "r²SCAN with spin–orbit coupling", "program": "dft", "known_error": "In our tests on 11 semiconductors with no atom heavier than tellurium, r²SCAN's split-off energies were typically 5% under the measured ones (in Carrier and Wei, arXiv:cond-mat/0403409), while its gaps are usually too narrow, and its spin splittings have had only one test against measurement (Sakano et al., arXiv:1205.3005)."}, "notes": ["The bands, and so the gap, were made self-consistent with spin–orbit coupling, with no atom moved.", "The ground state's gap with the coupling is from another run, whose band edges were sought in another way.", "Coordinates of k are in the reciprocal axes of the conventional cell.", "The remaining notes are on the crystal's structure and ground state.", "Without spin–orbit coupling, the gap in r²SCAN+rVV10 of a halide of Tl or Pb is typically about 10% too narrow.", "With spin–orbit coupling a gap in r²SCAN+rVV10 is usually too narrow, so it needn't be nearer the real one than the gap without."], "values": {"r²SCAN_gap_without_the_coupling_eV": 4.91, "r²SCAN_gap_with_the_coupling_eV": 4.6, "valence_top_at": "zone-boundary point k = (0, 0, 1.5)", "conduction_bottom_at": "near k = (0.04, 0.04, 1.5)", "valence_spin_splitting_meV": 0, "valence_spin_splitting_coefficient_α_eV_Å": "under 0.05", "conduction_spin_splitting_meV": 32, "conduction_spin_splitting_coefficient_α_eV_Å": 0.24}, "structure": {"cell": {"a": 7.703, "c": 19.066}, "sites": [["K", "3a", 0, 0, 0], ["Tl", "3a", 0, 0, 0.4962], ["Sr", "3a", 0, 0, 0.2183], ["Sr", "3a", 0, 0, 0.7162], ["Cl", "9b", 0.0639, 0.3567, 0.2874], ["Cl", "9b", 0.0754, 0.7207, 0.7886]], "relaxed_in": "r²SCAN+rVV10", "starting_structure": "a calculated one from the Alexandria database"}, "ground_state": {"method": "r²SCAN+rVV10", "program": "dft", "energy_above_hull_meV_per_atom": 63, "magnetic_order": "none"}, "notes_on_the_results": {"notes": ["Without the coupling, the conduction edge at the zone-boundary point k = (0, 0, 1.5) has three levels within 1.32 eV. With it, the second pair of levels there lies 1.29 eV higher than the first, and the third 1.87 eV higher. The closest fit to one threefold level has a split-off energy of 1.02 eV. That doesn't count as a value, since levels so far apart may be unrelated, and fit by chance.", "Without the coupling, the valence edge isn't a threefold level that lies clear of the other bands, so it gets no split-off energy.", "Spins at the valence edge: the band's two branches lie within 1 meV of each other. Near the zone-boundary point k = (0, 0, 1.5) they have no splitting that is linear in k, or one with a coefficient under 0.05 eV Å. The fit gives about 0.016, which is too small to be resolved here.", "Spins at the conduction edge: the band's two branches lie 32 meV apart. The edge lies 0.068 Å⁻¹ from the zone-boundary point k = (0, 0, 1.5), where time reversal makes them meet, and 7.9 meV lower than the band there. Near that point they part by 2αk, with a linear coefficient α of 0.24 eV Å across [0 0 1] and next to nothing along it. The spins mix Rashba's pattern with a radial one. Their component along any one axis makes up at most 49% of their squared length, with each direction of k weighted by its splitting squared. Rashba's pattern makes up 71% of the spins' squared length, with the same weights."]}, "run_times": {"this_property": ["r²SCAN single point, 2 runs (10 atoms): 8 s (3×3×3 k-mesh) and 22 s (5×5×5 k-mesh) on 4 vCPUs (Intel Xeon).", "r²SCAN single point with band energies, 2 runs (10 atoms, 3×3×3 k-mesh): 9 s (bands at 3 k-points) and 28 s (bands at 47 k-points) on 4 vCPUs (Intel Xeon).", "r²SCAN+SOC single point with band energies (10 atoms, 3×3×3 k-mesh, with a search for the band edges over many further k-points): 28 s on 16 vCPUs (Intel Xeon).", "Together these used 12 vCPU-minutes."]}}